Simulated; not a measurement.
{"property": "core-level binding energies and their shifts (XPS)", "surface": "bare Ru(0001)", "species": "What this step leaves on the surface.", "step": "Further dissociation, on bare Ru(0001): first MoO₂Cl₂ dissociates at its bond to Cl; and in this step the fragment gives Cl to the face", "equation": "MoO₂Cl* → MoO₂* + Cl*", "notation": "A star marks what is bound to the surface.", "molecules": ["MoO₂Cl₂, dichlorodioxomolybdenum"], "structure_from": "r²SCAN+rVV10 in our DFT code relaxed it, after a search with a learned potential. In that functional the step's energy is +0.23 eV, where a negative one is downhill. That doesn't show that the step occurs, and the product may have lower forms.", "series": ["Core levels after a step on several surfaces: first MoO₂Cl₂ dissociates at its bond to Cl; and in this step the fragment gives Cl to the face, changing the surface", "Core levels after a step on bare Ru(0001): first a precursor of Mo dissociates at its bond to Cl; and in this step the fragment gives Cl to the face, changing the rest of the precursor", "Core levels after a step on bare Ru(0001): MoO₂Cl₂ loses one Cl after another, the first as it arrives from the gas, changing the number of ligands already lost"], "slab": "The slab was cut from the bulk crystal, with 4 atomic layers. The lowest 2 are held at the bulk's places. Here its cell has 64 Ru, Mo, 2 O and 2 Cl in all, on 1.01 nm², which makes 0.99 of the added species per nm².", "definition": "A binding energy is the energy that takes one electron out of that atom's core shell, with the other electrons relaxed and the nuclei held, as in the main line of an X-ray photoelectron spectrum (XPS). It counts from the Fermi level. For a shift from a gas, the clean face's work function is added. A shift is this line less the other, so that a positive one is a higher binding energy. Its initial-state part is the change in the depth of the shell's Kohn–Sham level without a hole, and its final-state part is the rest, which is negative where the hole is better screened. Satellites, multiplets and vibrations are left out.", "method": "Plane-wave PAW DFT in VASP 6.6.1, in r²SCAN, RPBE and PBEsol, all on that one structure, with a cutoff of 450 eV, real-space projectors, Gaussian smearing of 0.15 eV, a shifted 3×3 mesh, and the Coulomb kernel cut off across the vacuum. The PAW files are Ru, Mo_sv, O and Cl_GW. Each energy is the difference of two self-consistent total energies, with and without the hole (ΔSCF). The hole is spherical and has no spin, and the rest of the core is frozen. The runs have no spin. The electron goes to the Fermi level. Our own classical correction, for a charge and its mirror image with the calculated dipole, takes out the repulsion of the hole's periodic images. Charges are Bader's, from critic2, and count the hole's own. They're only a rough guide to a shift, since a hole makes its atom's basin swell, and the border between two atoms of one element moves easily. So a species' gain of Bader electrons overstates what the hole draws from the slab, most of all where its atom is bonded to the surface. A bond here is a distance within about 0.4 Å of the sum of two covalent radii.", "scale": "The calculation gives only differences, so each functional is made to match one measured line of each element, which no shift depends on: Mo 3d5/2 at 227.9 eV from the Fermi level in molybdenum (as given by the X-Ray Data Booklet); Cl 2p3/2 at 207.39 eV in HCl gas (as given by Beach, 1985); O 1s at 539.9 eV in H2O gas (as given by Ozaki et al., 2016); Ru 3d5/2 at 280 eV from the Fermi level in ruthenium (as given by the X-Ray Data Booklet).", "known_errors": "Our lab check was on faces of metals, clean and with atoms or small molecules. r²SCAN missed 19 measured shifts of the substrate's own top atoms by 0.07 eV on average, or 20% of their mean size (RPBE by 0.06 eV and PBEsol by 0.06 eV), and by 0.1 at most, and had the right sign in 15 of the 15 of 0.2 eV or more. It missed 34 binding energies by 0.20 eV on average, or 0.05% (RPBE by 0.26 eV and PBEsol by 0.27 eV), and by 0.7 at most. In a change of those from one species or surface to another it missed by 0.29 eV, or 23% of the changes' mean size. That met our own marks. It had no case like this one, with such a species on this sort of substrate, so these values' errors may be larger. A transition metal's own line in a compound is less sure: r²SCAN missed 6 measured shifts of Ti, Cr, Fe and Co between gases by 0.45 eV on average, or 18% (HSE06 by 0.30 eV). The scale of Mo is set in a metallic crystal, and carries over to other materials less well. On such scales r²SCAN's binding energies of gases were off from measurements by -0.1 to +0.1 eV for Sn, -1.2 to -0.3 eV for Ti, -1.1 to -0.3 eV for Cr, +0.3 to +0.4 eV for Fe and +0.2 to +0.9 eV for Co (at most 0.3%), and no other element was tested. A distance between such a line and another element's has that error too, and shifts between like compounds should be surer. On the molecules by which we chose the PAW files, r²SCAN's shifts differed on average from those of all-electron PySCF, whose whole core relaxes, by 0.17 eV for Mo (3%; 4 molecules; 0.04 eV in the final-state part alone), 0.09 eV for Cl (3%; 7 molecules; 0.03 eV in the final-state part alone), 0.03 eV for O (2%; 8 molecules; 0.05 eV in the final-state part alone) and 0.34 eV for Ru (5%; 3 molecules; 0.07 eV in the final-state part alone). In tests on Al, Cu or Ru, a line moved by 0.02 eV on average and 0.07 at most with the holes twice as far apart, at the same coverage (6 holes, in PBEsol); by 0.01 eV on average and 0.02 at most with a finer k-mesh (6 holes, in PBEsol); by 0.04 eV on average and 0.14 at most with a cutoff of 600 eV and exact projectors (6 holes, in r²SCAN). At the top of a tall species the holes' distance moved one by 0.11 eV. No thicker slab of a metal was tested. No shift of a surface species from a free molecule was checked against measurements, and such a one also has the error of the face's vacuum level. The lines are for this coverage, and include the field of the species in the other cells. In three PBEsol tests outside metals, a quarter of the coverage moved a line by 0.14 to 0.37 eV, or 14 to 27% of the species' change to the vacuum level. A line also depends on its structure: bonds 0.02 Å shorter moved one molecule's Hf 4f by 0.22 eV.", "substrate": {"about": "Its own lines are of a hole in a supercell of 96 atoms of the bulk crystal, at the slab's calculated lattice. The scales' crystals have lattices of their own, so even a pure metal's line can differ a little from the one that sets its scale.", "binding_energy_eV": {"Ru 3d5/2": {"r²SCAN": 279.99, "RPBE": 280.0, "PBEsol": 279.99}}, "clean_face's_work_function_eV": {"r²SCAN": 5.05, "RPBE": 4.87, "PBEsol": 5.17}, "work_function_with_the_species_in_r²SCAN_eV": 5.6}, "lines": [{"line": "Mo 3d5/2", "atom": "Mo1", "which_is": "Mo in MoO2, bonded to 2 O, and to 2 Ru of the surface", "atoms_like_it_with_itself": 1, "bond_lengths_ang": {"O": [1.7, 1.81], "surface Ru": [2.5, 2.52]}, "height_over_the_clean_face's_outermost_heavy_atom_ang": 2.0, "binding_energy_eV": {"r²SCAN": 228.71, "RPBE": 228.6, "PBEsol": 228.57}, "shifts": [{"from": "free MoO2Cl2's Mo bonded to 2 O and 2 Cl", "eV": {"r²SCAN": -5.85, "RPBE": -5.69, "PBEsol": -5.39}, "initial-state_part_in_r²SCAN_eV": -2.21, "final-state_part_in_r²SCAN_eV": -3.64}], "in_r²SCAN": {"bader_charge_without_and_with_the_hole_e": [1.69, 1.25], "species'_gain_of_bader_electrons_with_the_hole": 1.23, "correction_for_the_hole's_images_already_included_eV": 0.0}}, {"line": "Cl 2p3/2", "atom": "Cl2", "which_is": "Cl, bonded to 3 Ru of the surface", "atoms_like_it_with_itself": 2, "bond_lengths_ang": {"surface Ru": [2.43, 2.46, 2.49]}, "height_over_the_clean_face's_outermost_heavy_atom_ang": 1.9, "binding_energy_eV": {"r²SCAN": 198.77, "RPBE": 198.85, "PBEsol": 198.91}, "shifts": [{"from": "free MoO2Cl2's Cl bonded to Mo", "eV": {"r²SCAN": -2.73, "RPBE": -2.71, "PBEsol": -2.48}, "initial-state_part_in_r²SCAN_eV": 0.34, "final-state_part_in_r²SCAN_eV": -3.07}], "in_r²SCAN": {"bader_charge_without_and_with_the_hole_e": [-0.43, -0.01], "species'_gain_of_bader_electrons_with_the_hole": 0.65, "correction_for_the_hole's_images_already_included_eV": 0.0}}, {"line": "O 1s", "atom": "O3", "which_is": "O in MoO2, bonded to Mo, and to Ru of the surface", "atoms_like_it_with_itself": 1, "bond_lengths_ang": {"Mo": [1.81], "surface Ru": [2.06]}, "height_over_the_clean_face's_outermost_heavy_atom_ang": 2.1, "binding_energy_eV": {"r²SCAN": 529.42, "RPBE": 529.51, "PBEsol": 529.69}, "shifts": [{"from": "free MoO2Cl2's O bonded to Mo", "eV": {"r²SCAN": -3.93, "RPBE": -3.87, "PBEsol": -3.6}, "initial-state_part_in_r²SCAN_eV": -0.85, "final-state_part_in_r²SCAN_eV": -3.08}], "in_r²SCAN": {"bader_charge_without_and_with_the_hole_e": [-0.93, -0.67], "species'_gain_of_bader_electrons_with_the_hole": 0.85, "correction_for_the_hole's_images_already_included_eV": 0.0}}, {"line": "O 1s", "atom": "O4", "which_is": "O in MoO2, bonded to Mo", "atoms_like_it_with_itself": 1, "bond_lengths_ang": {"Mo": [1.7]}, "height_over_the_clean_face's_outermost_heavy_atom_ang": 3.4, "binding_energy_eV": {"r²SCAN": 528.88, "RPBE": 528.98, "PBEsol": 529.11}, "shifts": [{"from": "free MoO2Cl2's O bonded to Mo", "eV": {"r²SCAN": -4.47, "RPBE": -4.41, "PBEsol": -4.18}, "initial-state_part_in_r²SCAN_eV": -1.63, "final-state_part_in_r²SCAN_eV": -2.84}], "in_r²SCAN": {"bader_charge_without_and_with_the_hole_e": [-0.85, -0.61], "species'_gain_of_bader_electrons_with_the_hole": 0.95, "correction_for_the_hole's_images_already_included_eV": -0.02}}, {"line": "Ru 3d5/2", "atom": "Ru5", "which_is": "surface Ru bonded to 9 Ru, and to Mo of the species", "atoms_like_it_with_itself": 2, "bond_lengths_ang": {"Ru": "2.60 to 2.82", "species Mo": [2.5]}, "height_over_the_clean_face's_outermost_heavy_atom_ang": 0.0, "binding_energy_eV": {"r²SCAN": 279.62, "RPBE": 279.63, "PBEsol": 279.63}, "shifts": [{"from": "the substrate's own line", "eV": {"r²SCAN": -0.38, "RPBE": -0.37, "PBEsol": -0.36}, "initial-state_part_in_r²SCAN_eV": -0.39, "final-state_part_in_r²SCAN_eV": 0.01}], "in_r²SCAN": {"bader_charge_without_and_with_the_hole_e": [-0.2, -0.48], "range_of_the_like_atoms'_initial-state_shifts_from_this_one_eV": [0.0, 0.06], "correction_for_the_hole's_images_already_included_eV": 0.0}}, {"line": "Ru 3d5/2", "atom": "Ru6", "which_is": "surface Ru bonded to 9 Ru, and to Cl of the species", "atoms_like_it_with_itself": 6, "bond_lengths_ang": {"Ru": "2.59 to 2.72", "species Cl": [2.46]}, "height_over_the_clean_face's_outermost_heavy_atom_ang": 0.0, "binding_energy_eV": {"r²SCAN": 279.74, "RPBE": 279.76, "PBEsol": 279.78}, "shifts": [{"from": "the substrate's own line", "eV": {"r²SCAN": -0.25, "RPBE": -0.24, "PBEsol": -0.21}, "initial-state_part_in_r²SCAN_eV": -0.19, "final-state_part_in_r²SCAN_eV": -0.06}], "in_r²SCAN": {"bader_charge_without_and_with_the_hole_e": [0.09, -0.2], "range_of_the_like_atoms'_initial-state_shifts_from_this_one_eV": [-0.04, 0.02], "correction_for_the_hole's_images_already_included_eV": 0.0}}, {"line": "Ru 3d5/2", "atom": "Ru7", "which_is": "surface Ru bonded to 9 Ru, and to O of the species", "atoms_like_it_with_itself": 1, "bond_lengths_ang": {"Ru": "2.57 to 2.83", "species O": [2.06]}, "height_over_the_clean_face's_outermost_heavy_atom_ang": 0.0, "binding_energy_eV": {"r²SCAN": 280.0, "RPBE": 280.0, "PBEsol": 280.02}, "shifts": [{"from": "the substrate's own line", "eV": {"r²SCAN": 0.01, "RPBE": 0.01, "PBEsol": 0.02}, "initial-state_part_in_r²SCAN_eV": 0.06, "final-state_part_in_r²SCAN_eV": -0.05}], "in_r²SCAN": {"bader_charge_without_and_with_the_hole_e": [0.18, -0.12], "correction_for_the_hole's_images_already_included_eV": 0.0}}], "agreement_of_the_functionals": {"shifts_whose_sign_they_agree_on": 6, "shifts_whose_sign_they_disagree_on": 0, "other_shifts_within_0.1_eV_of_zero_in_one_or_more": 1, "their_mean_span": "0.20 eV, or 8% of the shifts' mean size"}, "clean_face's_top_atoms'_binding_energies_in_r²SCAN_eV": ["Ru bonded to 9 Ru, 0.0 Å deep: 279.65", "Ru bonded to 12 Ru, 2.0 Å deep: 280.16"], "structure": {"about": "In Å, with z along the outward normal. The atoms with lines are numbered, and the rest of the species and the slab's nearest atoms follow.", "cell_ang": [[10.788, 0.0, 0.0], [-5.394, 9.343, 0.0], [0.0, 0.0, 20.0]], "atoms": ["Mo1 0.00 0.00 0.00", "Cl2 -2.47 3.02 -0.12", "O3 1.56 -0.92 0.04", "O4 -0.81 0.53 1.40", "Ru5 0.28 1.46 -2.01", "Ru6 1.61 3.73 -2.03", "Ru7 1.68 -0.96 -2.02", "Cl 1.62 5.29 -0.12", "Ru -3.78 3.75 -2.04", "Ru -1.11 3.73 -2.04", "Ru 2.97 6.09 -2.03", "Ru 0.28 6.09 -2.04", "Ru -2.45 1.42 -2.02", "Ru -1.16 -0.96 -2.02", "Ru 1.62 -2.49 -4.09", "Ru 2.97 -0.15 -4.09", "Ru 0.27 4.52 -4.10", "Ru 2.97 4.52 -4.09", "Ru -1.08 2.18 -4.11", "Ru 1.62 2.18 -4.13", "Ru 0.26 -0.14 -4.08", "Ru 2.96 -3.25 -2.06", "Ru 4.33 -0.91 -2.05", "Ru 2.98 1.42 -2.06", "Ru 0.26 -3.27 -2.06", "Ru 4.33 3.73 -2.05"]}, "run_times": ["the ground state of a slab in VASP, in PBEsol and then RPBE and then r²SCAN (69 atoms): 2,789 s on 16 vCPUs (AMD EPYC).", "a core hole of a slab in VASP, in PBEsol and then RPBE and then r²SCAN, 7 runs (69 atoms): 970 to 2,264 s each on 16 vCPUs (AMD EPYC, Intel Xeon)."]}